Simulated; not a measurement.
{"formula": "Ba2Pd5As4", "space_group": "Fmmm", "property": "plasma frequency and Fermi velocity", "method": {"name": "r²SCAN", "program": "The DFT code and BoltzTraP2 26.3.1", "known_error": "In our tests on 28 metals, its plasma frequencies missed the measured ones by 13% in the median and were mostly too high, most of all in the magnets Fe and FeSn, at 1.7 and 2.6 times the measured."}, "notes": ["BoltzTraP2 interpolated the bands from 1057 irreducible k-points. The sums over the Fermi surface are at 300 K, without spin–orbit coupling. The plasma frequency is Drude's, unscreened. All electrons are taken to have one mean free path λ, which isn't calculated. Correlations that make electrons heavier are left out."], "structure": {"cell": {"a": 6.066, "b": 11.115, "c": 14.145}, "sites": [["Ba", "8i", 0, 0, 0.3558], ["Pd", "4a", 0, 0, 0], ["Pd", "8e", 0.25, 0.25, 0], ["Pd", "8f", 0.25, 0.25, 0.25], ["As", "16m", 0, 0.1596, 0.1246]], "relaxed_in": "r²SCAN", "starting_structure": "a calculated one from the Alexandria database"}, "values": {"plasma_frequency_eV": 3.19, "rms_fermi_velocity_1e5_m_per_s": 4.76, "resistivity_times_mean_free_path_1e-16_ohm_m2": 24.1, "lowest_plasma_frequency_eV": 3.05, "highest_plasma_frequency_eV": 3.4, "resistivity_times_mean_free_path_along_best_axis_1e-16_ohm_m2": 21.0, "resistivity_times_mean_free_path_along_worst_axis_1e-16_ohm_m2": 28.1}, "ground_state": {"method": "r²SCAN", "program": "dft", "energy_above_hull_meV_per_atom": 64, "magnetic_order": "none"}, "notes_on_the_results": {"notes": ["The plasma frequency is 3.40 eV along b, 3.12 along a and 3.05 along c, with a root mean square of 3.19. On their own k-mesh, these sums have 0.37 states per eV and atom at the Fermi level.", "The resistivity times λ is 21.0 × 10⁻¹⁶ Ω m² along b, 24.1 along a and 28.1 along c, with a harmonic mean of 24.1."]}, "run_times": {"this_property": ["r²SCAN single point with band energies, 7 runs (11 atoms, 240 k-points): from 14 s (bands at 71 k-points) to 40 s (bands at 1,057 k-points) on 16 vCPUs (AMD EPYC), summing to 3.2 min.", "BoltzTraP2, band interpolation and Boltzmann transport, 4 runs (11 atoms): from 2 s (5 bands, 71 irreducible k-points) to 8 s (6 bands, 1,057 irreducible k-points) on 4 vCPUs, summing to 18 s.", "Together these used 52 vCPU-minutes."]}}